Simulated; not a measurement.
{"formula": "Ca5Cu6O12", "space_group": "P2/c", "property": "a calculation that gave no result", "of": {"calculation": "a slab", "settings": {"faces": 3, "most_electrons": 3000, "hybrid_electrons": 1200, "states": true, "thickness": 12, "hybrid": true}, "face": "(0 1 0)", "cut": "2 of 2"}, "method": {"name": "a slab, for the crystal as relaxed in r²SCAN", "program": "dft"}, "notes": ["Those differ slightly, which adds to the error of any difference between the runs, and can by itself fail a check.", "The remaining notes are on the crystal's structure and ground state.", "r²SCAN can choose the wrong magnetic order, or give one to a crystal that really has none."], "caution": "The crystal's structure or ground state is in some doubt; see the notes after the results.", "structure": {"cell": {"a": 5.434, "b": 6.354, "c": 16.799, "beta": 104.76}, "sites": [["Ca", "2e", 0, 0.26, 0.25], ["Ca", "4g", 0.005, 0.2505, 0.452], ["Ca", "4g", 0.0126, 0.2443, 0.8545], ["Cu", "2b", 0.5, 0.5, 0], ["Cu", "2f", 0.5, 0.018, 0.25], ["Cu", "4g", 0.4929, 0.0126, 0.082], ["Cu", "4g", 0.494, 0.4828, 0.6655], ["O", "4g", 0.2485, 0.4407, 0.5649], ["O", "4g", 0.2513, 0.0613, 0.9771], ["O", "4g", 0.2524, 0.0496, 0.1527], ["O", "4g", 0.2637, 0.4568, 0.3929], ["O", "4g", 0.264, 0.4693, 0.7323], ["O", "4g", 0.2704, 0.0038, 0.8117]], "relaxed_in": "r²SCAN", "starting_structure": "a calculated one from the Materials Project"}, "ground_state": {"method": "r²SCAN", "program": "dft", "energy_above_hull_meV_per_atom": 14, "magnetic_order": "antiferromagnetic"}, "notes_on_the_results": {"notes": ["The slab of (0 1 0) gave no values. A run needed more time or memory than it was given.", "The remaining notes are on the crystal's structure and ground state.", "Without a U, the gap in r²SCAN of a compound with moments on an open d shell can be several times too narrow."]}, "run_times": {"this_calculation": ["The learned potential PET-OMat, first guess at the structure, which DFT may not use (92 atoms): 10 s on 4 vCPUs (Intel Xeon).", "The learned potential PET-OMat, screening and relaxations of candidate slabs, 5 runs: from 10 s (at most 96 atoms) to 9.2 min (at most 194 atoms, 6 faces) on 16 vCPUs, summing to 20 min.", "r²SCAN relaxation in a fixed cell, 4 runs (spin-polarised, cell with vacuum): from 6.3 min (92 atoms, 12 k-points, 6 steps) to 14 min (184 atoms, 4 k-points, 7 steps) on 16 vCPUs (AMD EPYC), summing to 42 min.", "r²SCAN relaxation in a fixed cell, 5 runs (spin-polarised, cell with vacuum): from 11 min (276 atoms, 6 k-points, 6 steps) to 80 min (276 atoms, 9 k-points, 8 steps) on 32 vCPUs, summing to 2.1 h.", "r²SCAN single point, 4 runs (spin-polarised, cell with vacuum): from 13 min (184 atoms, 15 k-points) to 65 min (184 atoms, 45 k-points) on 32 vCPUs, summing to 2.1 h.", "r²SCAN single point, 12 runs (spin-polarised): from 76 s (92 atoms, 6 k-points, cell with vacuum) to 18 min (184 atoms, 15 k-points, cell with vacuum) on 16 vCPUs (AMD EPYC), summing to 1.7 h.", "r²SCAN single point, out of memory, 2 runs (276 atoms, 20 k-points, spin-polarised, cell with vacuum): 23 to 39 s each on 16 vCPUs (AMD EPYC).", "r²SCAN single point with band energies, 5 runs (spin-polarised): from 38 s (92 atoms, 4 k-points, bands at 1 k-point) to 63 min (184 atoms, 15 k-points, bands at 17 k-points, cell with vacuum) on 16 vCPUs, summing to 2.1 h.", "HSE06 single point with band energies, 2 runs (92 atoms, 4 k-points, spin-polarised): 4.2 min (bands at 1 k-point) and 9.1 min (bands at 5 k-points) on 32 vCPUs (Intel Xeon).", "PBEsol+U single point, 2 runs (92 atoms, 4 k-points, spin-polarised): 20 to 27 s each on 16 vCPUs (AMD EPYC).", "PBEsol+U search for the lowest filling of the orbitals (92 atoms, 4 k-points, spin-polarised, light settings): 6.8 min on 16 vCPUs (AMD EPYC).", "HSE06 single point with band energies (92 atoms, 4 k-points, bands at 1 k-point, spin-polarised): 30 min on 32 vCPUs (Intel Xeon).", "HSE06 single point, unfinished, 2 runs (92 atoms, 6 k-points, spin-polarised, cell with vacuum): 20 h each on 32 vCPUs (AMD EPYC).", "r²SCAN single point (92 atoms, 15 k-points, spin-polarised, cell with vacuum): 20 min on 16 vCPUs (AMD EPYC).", "HSE06 single point, with its SCF unconverged (92 atoms, 6 k-points, spin-polarised, cell with vacuum): 27 min on 32 vCPUs (AMD EPYC).", "Together these used 1539 vCPU-hours."]}}